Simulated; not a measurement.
{"subject": "Diffusion of one Fe adatom at an A step (with a square microfacet) of Zr(0001)", "series": ["Adatoms at an A step (with a square microfacet) of Zr(0001), in which the adatom changes", "Fe adatoms at an A step (with a square microfacet) of metals' close-packed faces, in which the substrate's metal changes"], "substrate": "The cell has Zr₁₀₈ and one adatom, in 9.55 × 22.64 Å at 90°, and is 26.0 Å high. It was cut from the hcp crystal (a = 3.185 Å in PBEsol, and r²SCAN+rVV10's c/a of 1.589), with close-packed rows along x, and its lowest 54 atoms are held. The slab is the vicinal (1 0 -1 8) face, whose straight steps have no kinks and lie only four or five rows apart. The clean slab was relaxed in each semilocal method, also from one random shake, which found nothing lower by over 0.02 eV. No other reconstruction was tried, whatever the real face does.", "method": {"PBEsol": "Plane-wave PAW in the DFT code, with a cutoff of 420 eV (the middle of a smooth one), 3 × 2 k-points shifted off Γ, Gaussian smearing of 0.15 eV extrapolated to zero, and a dipole correction. Spin is collinear, with a free moment. Each site and saddle is converged to 0.03 eV/Å on DFT's own forces, and each saddle's DFT curvature along its path is negative or nearly zero, unless a doubt says otherwise. Forces had an SCF tolerance of 1e-6 eV an atom, which is looser than the default. Each energy had the default, and the program's search for lower electronic states. In a magnetic slab that search keeps the order of the slab's moments.", "r²SCAN+rVV10": "Converged in the same way at its own lattice constant (+1.5%), with a cutoff of 510 eV. Its points began at PBEsol's, and it had no search of its own for other sites or paths.", "RPBE": "Converged in the same way at its own lattice constant (+2.4%), with a cutoff of 420 eV. Its points began at PBEsol's, and it had no search of its own for other sites or paths.", "search": "The learned potential PET-OMat-S v1.0.0 and then PET-OMAD-S v1.0.0, corrected to this case's 76 PBEsol points, proposed the structures. From 21 unlike places it found 5 sites and traced 7 paths between sites, and 1 exchange with one surface atom, of which DFT followed the lowest if it came within about 0.6 eV of the hops. Every energy here is DFT's, but which sites a saddle joins, and the stability of each point in other directions, rest on that corrected potential.", "left_out": "The energies have no zero-point or thermal part, and no spin–orbit coupling. The cell is neutral, and the surface has no defects but those named."}, "known_errors": ["Against 5 measured barriers along steps, r²SCAN+rVV10's median error is 35% (0.27 eV), and against 10 measured Ehrlich–Schwoebel barriers it is 0.15 eV (120% of their mean size), with 0.68 eV the worst. PBEsol's are 39% and 136%, and RPBE's 30% and 98%. Always guessing the median measured value would err by 18% and 0.05 eV (44%), so both miss our marks. It was noticed afterwards that one measured descent probably counts from a trap at the step's brink. Counted so, r²SCAN+rVV10's median error falls to 0.10 eV (85%), which still misses. Real steps have kinks, at which descent can be easier. On flat faces, mostly of metals, r²SCAN+rVV10's barriers have a median error of 26% against 87 measurements, which misses our mark of 20%.", "Against 26 measured adsorption energies of metal atoms, nearly all on metals, r²SCAN+rVV10's median error is 26% (0.53 eV; always guessing the measured median gives 15%), and it binds too strongly in 21. That misses our mark of 10%.", "A harder search from other starts, begun on another potential, was made for 7 random cases of this sort (1 slower one had not ended, and may do worse). It changed none of 27 barriers by over 0.03 eV, and 1 more had a value in only one of the searches. Rearranged structures are only met by chance, and it met one over 0.1 eV below the usual search's lowest in none of those cases.", "In 4 random cases at steps, one more layer with a finer k-mesh and more vacuum changed barriers by a mean of 0.02 eV (4% of their mean size) and at most 0.05 eV, and adsorption energies by a mean of 0.01 eV (1% or less of their mean size) and at most 0.01 eV. It changed one case's Ehrlich–Schwoebel barriers by more, from +0.09 to -0.06 eV by a hop, and from -0.07 to -0.16 by exchange. Wider terraces weren't tried. "], "meanings": "An adsorption energy is from the clean slab and the free atom, and is negative where the atom binds. The terrace's hop runs along the step, between the first and second rows behind the edge's own. A barrier for descending counts from the lowest site at the brink, or from the terrace's if the brink has none. An Ehrlich–Schwoebel barrier is the descent's saddle less that of the terrace's hop. In an exchange the adatom takes the place of an atom of the edge, and pushes it out to the step's foot. Exchange on the terrace and along the foot isn't covered, though on some (100) faces it is the terrace's easier move.", "doubts": ["Some of these results are doubtful; see the notes after them."], "energies_eV": {"barrier for hopping on the terrace": {"PBEsol": 0.459, "r²SCAN+rVV10": 0.17, "RPBE": 0.278}, "barrier for hopping along the step's foot": {"PBEsol": 0.563, "r²SCAN+rVV10": 0.795, "RPBE": 0.658}, "energy at the step's foot, from the terrace": {"PBEsol": -1.048, "r²SCAN+rVV10": -0.881, "RPBE": -0.858}, "adsorption energy at the step's foot": {"PBEsol": -5.842, "r²SCAN+rVV10": -4.604, "RPBE": -4.414}, "adsorption energy in the rearranged structure": {"PBEsol": -5.901}}, "agreement_between_methods": ["The barrier for hopping along the step's foot spans 0.232 eV among these 3 methods, or 35% of their mean size.", "The adsorption energy at the step's foot spans 1.428 eV among these 3 methods, or 29% of their mean size.", "Of descent by a hop and descent by exchange, the two lie within 0.02 eV in PBEsol, r²SCAN+rVV10 and RPBE.", "They agree on the sign of each energy that more than one of them gives."], "rates_per_second": {"about": "At 25, 100, 250 and 400 °C, for crossing one copy of that saddle from the site that its barrier counts from, by transition-state theory with no tunnelling or recrossing. Every method takes PBEsol's prefactors, which treat the adatom alone, on a held slab, as a quantum harmonic oscillator. The prefactors haven't been checked against measurements, and an error of 0.1 eV in a barrier changes a rate 49-fold at 25 °C and 5.6-fold at 400 °C.", "hopping on the terrace": {"prefactor": "3.1e12, 3.1e12, 3.1e12, 3.1e12 (from vibrations of 2.8, 3.5 and 7.2 THz at the site, and 3.5 and 6.6 THz across the saddle)", "note": "The barrier is under 3 kT from 400 °C in r²SCAN+rVV10. The motion is then no longer by separate hops, and the rate is only a scale.", "PBEsol": "5.5e4, 2.0e6, 1.2e8, 1.1e9", "r²SCAN+rVV10": "4.2e9, 1.6e10, 7.2e10, 1.7e11", "RPBE": "6.3e7, 5.5e8, 6.5e9, 2.6e10", "fastest_over_slowest": "7.7e4, 8.0e3, 6.1e2, 1.5e2"}, "hopping along the step's foot": {"prefactor": "3.1e12, 3.1e12, 3.1e12, 3.1e12 (assumed to be that for hopping on the terrace, so these rates may be tenfold off or more)", "PBEsol": "9.6e2, 7.8e4, 1.2e7, 1.9e8", "r²SCAN+rVV10": "1.1e-1, 5.7e1, 6.8e4, 3.5e6", "RPBE": "2.4e1, 4.1e3, 1.4e6, 3.7e7", "fastest_over_slowest": "8.3e3, 1.4e3, 1.7e2, 55"}, "descending by a hop": {"prefactor": "3.1e12, 3.1e12, 3.1e12, 3.1e12 (assumed to be that for hopping on the terrace, so these rates may be tenfold off or more)", "PBEsol": "6.8e7, 5.9e8, 6.8e9, 2.7e10", "r²SCAN+rVV10": "4.6e8, 2.7e9, 2.0e10, 6.2e10", "RPBE": "1.5e8, 1.1e9, 1.1e10, 3.8e10", "fastest_over_slowest": "6.7, 4.6, 3, 2.3"}, "descending by exchange": {"prefactor": "3.1e12, 3.1e12, 3.1e12, 3.1e12 (assumed to be that for hopping on the terrace, so these rates may be tenfold off or more)", "PBEsol": "6.8e7, 5.9e8, 6.8e9, 2.7e10", "r²SCAN+rVV10": "4.6e8, 2.7e9, 2.0e10, 6.2e10", "RPBE": "1.5e8, 1.1e9, 1.1e10, 3.8e10", "fastest_over_slowest": "6.7, 4.6, 3, 2.3"}}, "sites_and_saddles_in_PBEsol": {"terrace site": {"nearest_neighbours_A": "2 Zr at 2.34, 1 Zr at 2.47", "distance_beyond_the_edge's_row_A": -4.69, "height_over_the_edge's_row_A": 1.63, "most_displaced_atom_of_the_slab": "Zr, by 0.15 Å", "adatom's_Hirshfeld_moment_muB": 0.0, "change_in_the_work_function_eV": -0.01, "atoms_around_the_adatom_A": "Fe 0.00 0.00 0.00; Zr -1.55 -0.34 -1.71; Zr 1.56 -0.34 -1.71; Zr 0.00 2.24 -1.03; Zr 0.00 -3.01 -2.10; Zr -3.15 2.38 -0.99; Zr 3.16 2.38 -0.99"}, "saddle on the terrace": {"energy_over_the_terrace_site_eV": 0.459, "nearest_neighbours_A": "1 Zr at 2.23, 2 Zr at 2.50", "distance_beyond_the_edge's_row_A": -3.96, "height_over_the_edge's_row_A": 1.61, "most_displaced_atom_of_the_slab": "Zr, by 0.27 Å", "adatom's_Hirshfeld_moment_muB": 0.0, "change_in_the_work_function_eV": -0.02, "adatom's_rough_share_of_the_motion_along_the_path": 0.72, "atoms_around_the_adatom_A": "Fe 0.00 0.00 0.00; Zr 0.00 -0.94 -2.02; Zr 1.52 1.68 -1.06; Zr -1.52 1.68 -1.07; Zr 3.17 -1.10 -1.69; Zr -3.17 -1.10 -1.70; Zr 0.00 1.45 -3.87"}, "site at the brink": {"energy_over_the_terrace_site_eV": -0.159, "nearest_neighbours_A": "1 Zr at 2.25, 2 Zr at 2.41", "distance_beyond_the_edge's_row_A": -1.45, "height_over_the_edge's_row_A": 1.55, "most_displaced_atom_of_the_slab": "Zr, by 0.17 Å", "adatom's_Hirshfeld_moment_muB": 0.0, "change_in_the_work_function_eV": 0.01, "atoms_around_the_adatom_A": "Fe 0.00 0.00 0.00; Zr 0.01 1.93 -1.17; Zr -1.52 -0.72 -1.73; Zr 1.53 -0.72 -1.72; Zr -3.17 1.71 -1.12; Zr 3.19 1.71 -1.13; Zr 0.01 -3.53 -2.27"}, "saddle of the descent by a hop": {"energy_over_the_terrace_site_eV": 0.118, "nearest_neighbours_A": "1 Zr at 2.28, 1 Zr at 2.45, 1 Zr at 2.66, 1 Zr at 2.68", "distance_beyond_the_edge's_row_A": -0.98, "height_over_the_edge's_row_A": 1.3, "most_displaced_atom_of_the_slab": "Zr, by 0.63 Å", "adatom's_Hirshfeld_moment_muB": 1.03, "cell's_moment_muB": 0.71, "change_in_the_work_function_eV": 0.01, "adatom's_rough_share_of_the_motion_along_the_path": 0.33, "atoms_around_the_adatom_A": "Fe 0.00 0.00 0.00; Zr 0.82 1.88 -1.00; Zr -0.98 -1.38 -1.77; Zr 2.00 -0.98 -1.45; Zr -2.24 1.17 -0.88; Zr -0.64 1.07 -3.53"}, "site at the step's foot": {"energy_over_the_terrace_site_eV": -1.048, "nearest_neighbours_A": "2 Zr at 2.40, 2 Zr at 2.46", "distance_beyond_the_edge's_row_A": 1.95, "height_over_the_edge's_row_A": -0.64, "most_displaced_atom_of_the_slab": "Zr, by 0.20 Å", "adatom's_Hirshfeld_moment_muB": 0.0, "change_in_the_work_function_eV": 0.04, "atoms_around_the_adatom_A": "Fe 0.00 0.00 0.00; Zr -1.60 0.51 -1.71; Zr 1.60 0.51 -1.71; Zr 1.58 -1.87 0.27; Zr -1.58 -1.87 0.27; Zr 0.00 -2.11 -2.25; Zr 0.00 3.07 -1.03"}, "saddle along the step's foot": {"energy_over_the_terrace_site_eV": -0.485, "nearest_neighbours_A": "2 Zr at 2.29, 1 Zr at 2.45, 1 Zr at 2.50, 1 Zr at 2.59", "distance_beyond_the_edge's_row_A": 0.95, "height_over_the_edge's_row_A": -0.77, "most_displaced_atom_of_the_slab": "Zr, by 0.62 Å", "adatom's_Hirshfeld_moment_muB": 0.0, "change_in_the_work_function_eV": -0.06, "adatom's_rough_share_of_the_motion_along_the_path": 0.31, "atoms_around_the_adatom_A": "Fe 0.00 0.00 0.00; Zr 1.88 -0.89 0.95; Zr -1.93 -0.96 0.77; Zr -0.18 -1.21 -2.13; Zr 1.50 1.45 -1.37; Zr -1.74 1.39 -1.32; Zr 0.01 -3.26 -0.04; Zr 2.90 -1.34 -1.94; Zr -3.29 -1.34 -2.02; Zr -0.16 4.05 -0.68"}, "rearranged structure": {"energy_over_the_terrace_site_eV": -1.107, "nearest_neighbours_A": "1 Zr at 2.44, 1 Zr at 2.46, 1 Zr at 2.47, 1 Zr at 2.51, 1 Zr at 2.54, 1 Zr at 2.59", "distance_beyond_the_edge's_row_A": -0.63, "height_over_the_edge's_row_A": -0.51, "most_displaced_atom_of_the_slab": "Zr, by 1.85 Å, with its neighbours 1 Fe at 2.47, 1 Zr at 2.80, 1 Zr at 2.84, 1 Zr at 3.08, 1 Zr at 3.20, 1 Zr at 3.30 Å", "adatom's_Hirshfeld_moment_muB": 0.0, "change_in_the_work_function_eV": -0.12, "atoms_around_the_adatom_A": "Fe 0.00 0.00 0.00; Zr 1.60 -1.85 0.08; Zr 1.95 1.34 0.65; Zr -1.28 1.87 0.99; Zr -1.64 -1.87 0.33; Zr 1.41 0.42 -2.08; Zr -1.80 0.43 -1.82; Zr 0.04 3.05 -1.22; Zr -0.18 -2.33 -2.32; Zr -3.69 0.49 0.61"}}, "clean_surface": {"work_function_eV": {"PBEsol": 3.89, "r²SCAN+rVV10": 3.81, "RPBE": 3.64}, "largest_Hirshfeld_moment_of_an_atom_muB": {"PBEsol": 0.0, "r²SCAN+rVV10": 1.02, "RPBE": 0.37}}, "free_atom": {"moment_muB": {"PBEsol": 4.0, "r²SCAN+rVV10": 4.0, "RPBE": 4.0}}, "notes_on_the_results": {"doubts": ["The search met a structure in which the atom has gone beneath the surface, or displaced or reacted with its atoms, and which is 0.06 eV lower in PBEsol. So any barriers are those of a metastable adatom. In PBEsol that structure is the exchange's end.", "For the saddle of the descent by a hop and saddle along the step's foot, the program warned in RPBE that it couldn't confirm the electronic state as the lowest.", "The methods give the adatom unlike spins at its lowest site, with 0.0 μB in PBEsol, 2.0 μB in r²SCAN+rVV10 and 0.9 μB in RPBE.", "The clean slab is magnetic in r²SCAN+rVV10 (up to 1.02 μB on an atom) and RPBE (up to 0.37 μB on an atom), but not in PBEsol. That magnetism may be an error of the functional, which its values then carry."]}, "run_times": ["r²SCAN+rVV10 relaxation of a bulk metal in the DFT code (2 atoms): 15 s on 8 vCPUs (AMD EPYC).", "r²SCAN+rVV10 relaxation of a clean slab (108 atoms): 445 s on one H100.", "PBEsol relaxation of a bulk metal in the DFT code (2 atoms): 10 s on 8 vCPUs (AMD EPYC).", "PBEsol relaxation of a clean slab, 2 runs (108 atoms): 20 to 35 s each on one H100.", "search for sites and paths on the learned potential PET-OMat-S v1.0.0 (109 atoms): 2,019 s on 8 vCPUs (Intel Xeon).", "PBEsol single points that steer the search in the DFT code, 16 runs (109 atoms): 15 to 33 s each on one H100.", "search for sites and paths on the learned potential PET-OMAD-S v1.0.0, corrected to the DFT points so far (109 atoms): 338 s on 16 vCPUs (Intel Xeon).", "search for sites and paths on the learned potential PET-OMAD-S v1.0.0, corrected to the DFT points so far, 4 runs (109 atoms): 326 to 744 s each on 8 vCPUs (AMD EPYC, Intel Xeon).", "PBEsol points that settle a minimum, and its search for lower states, in the DFT code, 5 runs (109 atoms): 44 to 86 s each on one H100.", "PBEsol points that settle a saddle, and its search for lower states, in the DFT code, 5 runs (109 atoms): 46 to 138 s each on one H100.", "PBEsol single point of a clean slab, with the search for lower states, in the DFT code (108 atoms): 33 s on one H100.", "PBEsol states of a free atom in the DFT code (1 atoms): 20 s on 8 vCPUs (AMD EPYC).", "PBEsol single points for the adatom's vibrations in the DFT code, 2 runs (109 atoms): 26 to 29 s each on one H100.", "r²SCAN+rVV10 single point of a clean slab, with the search for lower states, in the DFT code (108 atoms): 83 s on one H100.", "r²SCAN+rVV10 states of a free atom in the DFT code (1 atoms): 74 s on 8 vCPUs (AMD EPYC).", "r²SCAN+rVV10 points that settle a minimum, and its search for lower states, in the DFT code, 3 runs (109 atoms): 147 to 253 s each on one H100.", "r²SCAN+rVV10 points that settle a saddle, and its search for lower states, in the DFT code, 4 runs (109 atoms): 177 to 256 s each on one H100.", "RPBE relaxation of a bulk metal in the DFT code (2 atoms): 9 s on 8 vCPUs (AMD EPYC).", "RPBE relaxation of a clean slab, 2 runs (108 atoms): 68 to 99 s each on one H100.", "RPBE single point of a clean slab, with the search for lower states, in the DFT code (108 atoms): 57 s on one H100.", "RPBE states of a free atom in the DFT code (1 atoms): 76 s on 8 vCPUs (AMD EPYC).", "RPBE points that settle a minimum, and its search for lower states, in the DFT code, 3 runs (109 atoms): 103 to 143 s each on one H100.", "RPBE points that settle a saddle, and its search for lower states, in the DFT code, 4 runs (109 atoms): 124 to 206 s each on one H100."]}